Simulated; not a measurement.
{"formula": "Pd8AuAs2", "space_group": "C2/m", "property": "Bader charges", "method": {"name": "r²SCAN, with Bader's analysis of the density", "program": "our DFT code", "known_error": "In our tests on over 100 crystals, our DFT code's and VASP's mean charges of an element differed by 0.01 e in the median, and by about 0.3 e at most, in perchlorates, where our DFT code's match a calculation with all the electrons."}, "notes": ["A Bader charge is not an oxidation state: in a salt it's usually smaller, and in an alloy it also counts how the atoms share the space.", "Our own script averages the atoms' charges, and gives any maximum of the density on a bond between two like atoms of a non-metal or metalloid to those atoms.", "Electrons between the atoms, as in an electride, count as an atom's unless the density has a maximum there.", "The values leave out spin–orbit coupling."], "structure": {"cell": {"a": 7.406, "b": 11.062, "c": 4.476, "beta": 106.47}, "sites": [["Pd", "4g", 0, 0.2438, 0], ["Pd", "4i", 0.3825, 0, 0.1786], ["Pd", "8j", 0.1958, 0.1253, 0.5932], ["Au", "2a", 0, 0, 0], ["As", "4h", 0, 0.3222, 0.5]], "relaxed_in": "r²SCAN", "starting_structure": "a calculated one from the Alexandria database"}, "values": {"mean_charges_e": {"Pd": -0.04, "Au": -0.24, "As": 0.27}, "mean_basin_volumes_Å3": {"Pd": 16.3, "Au": 18.7, "As": 13.4}}, "ground_state": {"method": "r²SCAN", "program": "our DFT code", "energy_above_hull_meV_per_atom": 37, "magnetic_order": "none"}, "run_times": {"this_property": ["Our DFT code, r²SCAN single point with Bader charges (11 atoms, 540 k-points): 14 s on 16 vCPUs (AMD EPYC)."]}}